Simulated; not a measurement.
{"material": "amorphous SiO₂/largely crystalline HfO₂ with an oxide layer of 75% Ba and 25% Dy", "family": "dipole layers between amorphous silica and largely crystalline hafnia", "design": {"dopant": "Ba", "codopant": "Dy", "share": 25}, "added_cations_1e14_per_cm2": {"Ba": 5.44, "Dy": 1.81}, "method": "Learned potentials made this structure. NEP89 quenched the two films, and PET-MAD relaxed them, and then, with every mass set to 25 u, melted the middle of the stack at 5000 K, held it at 3200 K for 4.5 ps, cooled it to 1400 K in 9 ps and then to 100 K, and relaxed it. r²SCAN in our DFT code at 500 eV (PAW, Γ point, dipole correction) then relaxed it for up to 12 steps, towards 0.12 eV/Å. Atoms tagged 0 stayed where the potentials put them, and those tagged 2 moved as one body. The undoped stacks' and crystalline oxides' values were calculated beforehand in our DFT code, with the same PAW files. A threshold shift is the vacuum step of a blank, which is the same stack with a layer of HfO₂, less this stack's. The learned potential is poor for open 4f shells, so it melted Y in place of Dy, and only the DFT relaxation tells the two apart. There Dy is trivalent, with its 4f electrons held in the core, so their levels are left out of the gap.", "check_against_measurements": "This method missed its check: for six elements, differences between mean shifts were 0.32 V off, where 0.25 was allowed and predicting no change gives 0.44. That supports a large change's direction, and not its size. The other quantities are unchecked. No measured shift was compared for Ba. Measured with Dy alone, in other stacks: about −0.25 V from a 1 nm cap, of which an unknown share reached the interface (Van Elshocht et al., Journal of Vacuum Science and Technology B 27, 209, 2009).", "limits": "There is no silicon channel, gate metal or fixed charge, and the layer was put at the interface by hand. The potentials have no explicit long-range electrostatics. PET-MAD's energies favour large dipoles more than r²SCAN's do, so it probably exaggerates differences between layers. The slab's free faces can set its gap. The melt's height is fixed by an assumed volume for each oxide, which the added thickness mostly repeats.", "note": "This is one small glass. Its step scatters from glass to glass by 0.6 to 1.2 V, depending on the layer, so only the mean of many is a prediction. A state's shares are as our DFT code divides it among the atoms, and another division would give other shares.", "caution": "Some of these results are doubtful; see the notes after them.", "zero_of_the_shifts": "The blank only adds HfO₂ to HfO₂, which should shift nothing, yet its vacuum step lies 0.26 ± 0.05 V from that of the stack with no layer, for an unknown cause. So the zero of these shifts is unsure by about that much, and those from the blank were mostly more negative than the measured ones.", "threshold_shift_of_all_cells_V": {"mean": -1.202, "standard_error": 0.08, "cells": 128, "mean_from_the_stack_with_no_layer": -0.937}, "r2SCAN": {"vacuum_step_hafnia_less_silica_eV": -1.106, "slab_gap_eV": 3.674, "highest_filled_state_shares": {"O": 0.91, "Si": 0.0, "Hf": 0.01, "Ba": 0.06, "Dy": 0.01}, "lowest_empty_state_shares": {"O": 0.48, "Si": 0.0, "Hf": 0.5, "Ba": 0.01, "Dy": 0.0}, "threshold_shift_V": -0.574, "largest_force_left_eV_per_angstrom": 0.266, "dopants": {"Ba": {"effective_coordination_number": 6.18, "oxygen_bond_angstrom": 2.726, "share_of_its_oxygens_on_Si": 0.58, "share_of_its_oxygens_on_Hf": 0.58}, "Dy": {"effective_coordination_number": 4.93, "oxygen_bond_angstrom": 2.23, "share_of_its_oxygens_on_Si": 0.6, "share_of_its_oxygens_on_Hf": 0.5}}, "Si_O_Si_bridges": 41, "oxygens_on_one_Si": 14, "O_O_bonds": 0}, "structure_from_the_learned_potentials": {"cell_angstrom": [10.5, 10.5, 30.0], "elements": "O O Si O O Si O Si Si O O O Si O O O O O O O O O O Si O O O O O Si Si O Si Si O O O O Si O O O O Si Si O Si Si Si O O Si Si O Si O O O Si O O O Si O Si O O Si O O O Si O O Hf O O O Hf O Hf O O O O O O Hf O O Hf O O O O O Hf O Hf O Hf O Hf O Hf Hf O Hf Hf Hf O Hf O O Hf O O Hf O Hf O Hf O O O O O O O O Hf Hf O Hf O O O O Hf O Hf O O O O O Ba Ba O O Dy Ba Ba O Dy O O O O Ba Ba", "tags": "10111001000001111011110001100110010111100010001010000010110100100001101012122121121112211211112112221122221222212121212211221221111211122221121211111111111111111", "positions_angstrom": [[7.049, 7.574, 11.695], [4.267, 9.809, 8.916], [2.818, 0.551, 12.309], [1.455, 0.753, 13.148], [3.793, 1.731, 12.859], [1.011, 0.326, 6.869], [6.202, 9.382, 6.996], [8.704, 0.395, 12.251], [4.406, 6.244, 7.338], [1.91, 1.123, 5.768], [3.037, 5.492, 7.728], [6.726, 3.792, 5.308], [10.164, 8.204, 6.756], [0.953, 6.19, 10.201], [0.794, 9.651, 15.289], [3.312, 9.482, 12.573], [9.638, 10.109, 13.345], [7.624, 4.59, 7.726], [2.3, 8.62, 10.364], [7.491, 0.947, 13.143], [5.422, 2.962, 14.58], [2.664, 0.642, 10.666], [8.337, 10.475, 7.986], [10.288, 6.881, 9.298], [7.386, 8.302, 9.035], [1.969, 3.842, 9.464], [8.27, 9.799, 11.118], [5.408, 3.419, 7.59], [9.9, 5.67, 8.292], [2.4, 8.219, 11.977], [7.205, 8.693, 17.407], [10.489, 1.35, 7.574], [3.357, 1.663, 6.294], [1.02, 4.581, 10.479], [8.288, 2.269, 6.655], [1.588, 4.474, 11.977], [10.041, 3.974, 10.506], [2.806, 2.847, 15.188], [7.902, 8.314, 10.575], [9.252, 4.658, 5.804], [2.946, 2.609, 7.575], [0.332, 9.541, 6.143], [7.096, 5.467, 14.35], [2.288, 4.052, 7.904], [7.985, 3.82, 6.336], [8.599, 2.178, 9.29], [8.902, 2.821, 10.77], [4.647, 9.438, 7.375], [2.737, 9.978, 9.498], [0.233, 6.815, 6.121], [1.908, 10.267, 8.093], [6.268, 4.406, 8.579], [8.918, 1.454, 7.893], [4.84, 5.424, 5.972], [3.921, 2.878, 14.045], [10.433, 8.205, 8.37], [3.15, 6.719, 12.25], [6.386, 3.916, 10.045], [7.622, 9.087, 7.65], [9.248, 7.36, 10.432], [4.16, 0.255, 6.522], [5.475, 5.844, 8.546], [0.338, 0.295, 14.251], [4.175, 7.852, 7.128], [10.364, 5.351, 6.76], [8.543, 8.26, 6.597], [1.026, 4.237, 6.903], [2.46, 5.393, 12.998], [3.75, 4.453, 13.358], [4.233, 2.712, 5.378], [9.587, 1.545, 11.536], [5.255, 3.833, 5.993], [8.51, 3.352, 19.713], [6.759, 0.693, 24.631], [7.208, 2.008, 20.612], [6.762, 4.193, 24.641], [1.508, 0.691, 24.632], [8.329, 7.935, 20.745], [2.804, 9.434, 24.263], [2.872, 0.652, 20.059], [7.026, 4.582, 18.716], [9.53, 2.441, 22.872], [5.762, 0.606, 21.043], [0.84, 2.601, 18.816], [6.136, 8.817, 18.704], [9.201, 7.693, 24.684], [6.808, 5.94, 22.68], [0.818, 7.646, 14.957], [5.99, 2.907, 19.368], [6.804, 9.443, 22.674], [2.092, 5.708, 20.64], [8.056, 0.436, 19.839], [2.941, 7.634, 20.733], [8.665, 5.812, 18.842], [6.808, 2.449, 22.678], [0.156, 7.135, 16.8], [10.179, 4.273, 19.018], [1.556, 5.937, 22.68], [2.806, 2.437, 24.266], [6.76, 7.694, 24.633], [7.004, 9.298, 20.611], [9.329, 4.255, 14.57], [8.056, 9.44, 24.258], [4.276, 9.436, 22.872], [0.142, 0.691, 23.158], [8.057, 2.439, 24.262], [5.538, 7.916, 21.075], [8.056, 5.94, 24.265], [2.805, 5.935, 24.267], [0.141, 7.69, 23.159], [3.95, 7.687, 24.69], [1.946, 7.47, 17.776], [3.954, 4.185, 24.692], [8.657, 8.749, 18.125], [5.39, 7.687, 23.162], [0.388, 7.814, 21.088], [4.279, 5.937, 22.879], [9.68, 7.537, 19.416], [1.508, 7.687, 24.635], [0.145, 4.19, 23.162], [0.507, 0.631, 21.051], [1.772, 9.433, 20.58], [9.201, 0.687, 24.683], [9.528, 9.441, 22.866], [3.15, 6.123, 18.657], [3.949, 0.682, 24.685], [1.559, 2.447, 22.678], [0.737, 6.068, 19.148], [0.456, 4.229, 20.994], [5.687, 5.962, 18.714], [4.56, 7.486, 19.392], [5.395, 4.189, 23.166], [3.017, 3.964, 20.612], [1.809, 2.298, 20.558], [3.441, 8.81, 18.337], [4.281, 2.44, 22.878], [1.554, 9.438, 22.676], [9.204, 4.188, 24.686], [5.39, 0.687, 23.16], [9.329, 7.176, 14.617], [8.552, 5.707, 15.877], [1.512, 4.19, 24.64], [0.782, 8.936, 18.846], [9.529, 5.94, 22.876], [2.625, 7.396, 15.914], [6.94, 9.993, 16.5], [9.319, 5.844, 12.532], [7.207, 8.836, 14.185], [1.465, 5.599, 14.244], [7.098, 7.322, 16.505], [0.701, 3.569, 15.392], [4.922, 5.559, 16.029], [4.681, 0.668, 18.24], [8.003, 3.519, 11.938], [7.536, 3.036, 14.052], [10.315, 1.569, 15.105], [1.067, 8.016, 12.83], [7.203, 4.343, 16.805], [10.083, 4.393, 17.007], [5.72, 5.411, 11.749], [9.877, 0.493, 17.832]]}, "structure_after_r2SCAN": {"cell_angstrom": [10.5, 10.5, 30.0], "elements": "O O Si O O Si O Si Si O O O Si O O O O O O O O O O Si O O O O O Si Si O Si Si O O O O Si O O O O Si Si O Si Si Si O O Si Si O Si O O O Si O O O Si O Si O O Si O O O Si O O Hf O O O Hf O Hf O O O O O O Hf O O Hf O O O O O Hf O Hf O Hf O Hf O Hf Hf O Hf Hf Hf O Hf O O Hf O O Hf O Hf O Hf O O O O O O O O Hf Hf O Hf O O O O Hf O Hf O O O O O Ba Ba O O Dy Ba Ba O Dy O O O O Ba Ba", "tags": "10111001000001111011110001100110010111100010001010000010110100100001101012122121121112211211112112221122221222212121212211221221111211122221121211111111111111111", "positions_angstrom": [[7.063, 7.552, 11.701], [4.267, 9.809, 8.916], [2.933, 0.366, 12.282], [1.607, 0.587, 13.178], [3.987, 1.482, 12.802], [1.011, 0.326, 6.869], [6.202, 9.382, 6.996], [8.769, 0.321, 12.234], [4.406, 6.244, 7.338], [1.91, 1.123, 5.768], [3.037, 5.492, 7.728], [6.726, 3.792, 5.308], [10.164, 8.204, 6.756], [0.95, 6.171, 10.194], [0.836, 9.453, 15.24], [3.426, 9.297, 12.484], [9.769, 9.912, 13.181], [7.624, 4.59, 7.726], [2.341, 8.508, 10.29], [7.655, 0.863, 13.237], [5.622, 2.871, 14.431], [2.653, 0.536, 10.671], [8.337, 10.475, 7.986], [10.288, 6.881, 9.298], [7.386, 8.302, 9.035], [1.996, 3.845, 9.467], [8.246, 9.794, 11.078], [5.408, 3.419, 7.59], [9.9, 5.67, 8.292], [2.52, 8.044, 11.879], [7.6, 8.258, 17.397], [10.489, 1.35, 7.574], [3.357, 1.663, 6.294], [1.013, 4.56, 10.468], [8.288, 2.269, 6.655], [1.546, 4.43, 11.979], [10.048, 3.938, 10.473], [3.074, 2.639, 15.1], [7.897, 8.296, 10.572], [9.252, 4.658, 5.804], [2.946, 2.609, 7.575], [0.332, 9.541, 6.143], [7.293, 5.288, 14.209], [2.288, 4.052, 7.904], [7.985, 3.82, 6.336], [8.599, 2.178, 9.29], [8.94, 2.764, 10.78], [4.647, 9.438, 7.375], [2.735, 9.917, 9.48], [0.233, 6.815, 6.121], [1.908, 10.267, 8.093], [6.268, 4.406, 8.579], [8.918, 1.454, 7.893], [4.84, 5.424, 5.972], [4.129, 2.689, 13.911], [10.433, 8.205, 8.37], [3.282, 6.544, 12.11], [6.427, 3.874, 10.025], [7.622, 9.087, 7.65], [9.256, 7.356, 10.436], [4.16, 0.255, 6.522], [5.475, 5.844, 8.546], [0.406, 0.079, 14.161], [4.175, 7.852, 7.128], [10.364, 5.351, 6.76], [8.543, 8.26, 6.597], [1.026, 4.237, 6.903], [2.613, 5.236, 12.904], [3.843, 4.188, 13.134], [4.233, 2.712, 5.378], [9.65, 1.474, 11.507], [5.255, 3.833, 5.993], [8.94, 2.912, 19.681], [7.324, 0.074, 24.545], [7.698, 1.44, 20.495], [7.327, 3.574, 24.555], [2.073, 0.072, 24.546], [8.833, 7.322, 20.673], [3.368, 8.814, 24.176], [3.405, 0.13, 20.04], [7.497, 3.986, 18.512], [10.094, 1.822, 22.786], [6.291, 0.015, 20.941], [1.259, 1.998, 18.789], [6.511, 8.319, 18.66], [9.766, 7.074, 24.598], [7.372, 5.32, 22.593], [1.068, 7.455, 14.88], [6.54, 2.234, 19.099], [7.369, 8.824, 22.588], [2.535, 5.125, 20.576], [8.611, -0.114, 19.813], [3.488, 6.924, 20.699], [9.119, 5.305, 18.49], [7.373, 1.83, 22.591], [0.496, 6.552, 16.685], [10.661, 3.692, 18.943], [2.121, 5.318, 22.593], [3.371, 1.818, 24.179], [7.325, 7.075, 24.546], [7.518, 8.715, 20.542], [9.649, 4.248, 14.551], [8.62, 8.82, 24.172], [4.841, 8.816, 22.786], [0.707, 0.072, 23.072], [8.621, 1.82, 24.176], [6.076, 7.317, 20.984], [8.621, 5.321, 24.178], [3.37, 5.316, 24.181], [0.706, 7.071, 23.072], [4.514, 7.068, 24.603], [2.347, 7.029, 17.666], [4.519, 3.566, 24.605], [9.053, 8.227, 18.094], [5.955, 7.068, 23.075], [0.944, 7.172, 20.974], [4.843, 5.318, 22.792], [10.152, 6.975, 19.328], [2.072, 7.068, 24.548], [0.71, 3.571, 23.076], [1.055, 0.0, 20.961], [2.314, 8.85, 20.445], [9.765, 0.068, 24.597], [10.092, 8.822, 22.78], [3.666, 5.692, 18.268], [4.513, 0.063, 24.599], [2.123, 1.828, 22.592], [1.217, 5.479, 19.032], [0.948, 3.64, 20.923], [6.164, 5.338, 18.733], [5.022, 6.909, 19.342], [5.96, 3.57, 23.08], [3.497, 3.415, 20.437], [2.293, 1.72, 20.487], [3.733, 8.347, 18.579], [4.846, 1.821, 22.792], [2.119, 8.819, 22.589], [9.769, 3.569, 24.599], [5.955, 0.068, 23.073], [9.561, 7.051, 14.688], [9.07, 5.522, 16.026], [2.076, 3.571, 24.554], [1.153, 8.408, 18.764], [10.093, 5.321, 22.789], [2.886, 7.446, 15.842], [7.35, 9.61, 16.57], [9.349, 5.793, 12.536], [7.408, 8.622, 14.189], [1.808, 5.481, 14.264], [7.415, 6.919, 16.488], [0.958, 3.239, 15.166], [5.299, 5.178, 15.962], [5.124, 0.15, 18.192], [8.08, 3.443, 11.976], [7.786, 2.988, 14.178], [10.335, 1.36, 14.966], [1.221, 7.822, 12.794], [7.636, 3.899, 16.564], [10.56, 3.746, 16.961], [5.901, 5.277, 11.852], [10.271, 0.028, 17.712]]}, "notes_on_the_results": {"known_limit": "Where our DFT code holds a lanthanide's 4f shell in the core, it uses pslibrary's PAW files with an added f projector. That projector was set by agreement with VASP, so a repeat in VASP isn't wholly independent. "}, "run_times": ["melt and quench of 2 cells with the learned potential PET-MAD, 64 runs (161 atoms): 2,192 to 5,043 s each on 4 vCPUs (AMD EPYC, Intel Xeon).", "r²SCAN relaxation in our DFT code, 128 runs (161 atoms): 113 to 1,314 s each on 16 vCPUs (AMD EPYC, Intel Xeon).", "HSE06 single point in our DFT code, 4 runs (161 atoms): 537 to 1,134 s each on 16 vCPUs (AMD EPYC, Intel Xeon)."]}